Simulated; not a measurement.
{"fragment": "cyclo[C(CHCH2)CHCHCHCH]", "formula": "C7H7", "face": "Rh(111)", "about": "Part of a network of reactions for the thermal atomic layer deposition of Rh on itself. The slab was cut from the crystal at rev-vdW-DF2's lattice (a = 3.811 Å), and is 6.6 Å thick, with its lowest 50% of atoms held. In rev-vdW-DF2's tests of this slab with Cl, CO and an adatom, a finer k-mesh than the energies' moved an energy of adsorption by up to 0.01 eV (0.6%), a wider cell (where the site was the same) by 0.04 eV (2.1%), and more held layers by 0.06 eV (3.0%), where the percentages are of those energies' mean size. The clean slab has no moment in rev-vdW-DF2, but r²SCAN+rVV10 has a magnetic state that is 3 meV an atom lower, which isn't used.", "method": "Plane-wave PAW DFT. rev-vdW-DF2 made the structures and vibrations, from starts that learned potentials proposed, and r²SCAN+rVV10, optB88-vdW and RPBE are single points on those structures. optB88-vdW is close kin to rev-vdW-DF2, so their agreement shows little, and RPBE has no dispersion, so it binds large fragments too weakly. A star marks what is adsorbed. Each fragment is alone in its cell on a clean face, where a film that grows is crowded and rough. Energies are electronic, with no zero-point energy unless they say so. The slab is Rh64, with its lowest 32 atoms held, in a cell of 1.01 nm² by 22.5 Å, with a dipole correction. Its k-mesh is 2×2 shifted for structures and 3×3 shifted for energies, which are extrapolated from a Gaussian smearing of 0.2 eV. Each energy had a search for lower electronic states. rev-vdW-DF2's also tested for a magnet, and the other methods have spin only where it found one. Free molecules and solids were relaxed in rev-vdW-DF2 too, in cells and meshes of their own, and each method has one cutoff for them and the slab. Atoms count as bonded within 1.22 times the sum of their covalent radii plus 0.1 Å, and hollows of different stacking aren't told apart. Wavenumbers are with the slab held still, so by the reduced mass the stretch of a bond to one of its atoms is too low, by up to about half where that atom is much the lighter.", "search": "The learned potential PET-MAD relaxed 112 starts, which were made by docking it at random sites. It then tried 96 changes to the lowest. Another learned potential relaxed 144 more starts. DFT relaxed 2 of the proposed structures.", "known_errors": ["Against 9 binding energies of H, O and small molecules on Ru, Rh and Ir, derived from measurements, the mean absolute error was 0.33 eV (29% of the mean size) in rev-vdW-DF2, 0.49 (43%) in r²SCAN+rVV10, 0.33 (29%) in optB88-vdW and 0.29 (25%) in RPBE. In rev-vdW-DF2, all of them were too strong. RPBE's error is mostly that of NH₃ and two alkanes, which it binds too weakly or not at all. In rev-vdW-DF2, 7 differences between them of over 0.2 eV (0.61 on average) were 25% off, and 100% had the right sign. So rev-vdW-DF2 missed our pass mark (0.2 eV and 25%, with differences under 50% off and 85% right in sign). Trends between faces are barely tested. No measured case had a halogen, a precursor or a large ligand, or was on Mo or a compound.", "A random 75 early fragments were searched again, about three times as hard and from another seed. In rev-vdW-DF2 that found a state over 0.1 eV lower (3% of a mean formation energy) in 6 of them, by at most 0.8 eV. The larger ones among them had had about 50 to 65 starts on PET-MAD, where later ones have 112."], "first_starts_that_became_something_else_on_PET-MAD": {"cyclo[C(CHCH2)CCHCHCH]* + H*": 5, "cyclo[C(CHCH2)CHCCHCH]* + H*": 2}, "formation_energy_eV": {"reaction": "7 CH4(g) → cyclo[C(CHCH2)CHCHCHCH]* + 10.5 H2(g)", "rev-vdW-DF2": 5.01, "r²SCAN+rVV10": 5.57, "optB88-vdW": 5.14, "RPBE": 7.8, "range": "2.79 eV, 47% of their mean size (0.56 eV without RPBE)", "signs": "agree"}, "in_rev-vdW-DF2": {"bonded": "C to 1 Rh (×7)", "bonds_to_the_slab_Å": {"C1–Rh(s)": [2.17], "C4–Rh(s)": [2.17], "C6–Rh(s)": [2.31], "C7–Rh(s)": [2.11], "C9–Rh(s)": [2.19], "C11–Rh(s)": [2.21], "C13–Rh(s)": [2.17]}, "own_bonds_Å": {"C1–C4": 1.42, "C4–C6": 1.45, "C6–C7": 1.48, "C7–C9": 1.48, "C9–C11": 1.44, "C6–C13": 1.45, "C11–C13": 1.47}, "bader_charge_e": -0.2, "bader_charges_e": {"C1": -0.1, "C4": -0.06, "C6": -0.06, "C7": -0.09, "C9": -0.08, "C11": -0.09, "C13": -0.09}, "work_function_eV": {"clean": 5.43, "with_it": 4.33}, "d_band_centre_of_the_bonded_atoms_when_clean_eV": -1.77, "largest_move_of_a_slab_atom_Å": 0.21, "wavenumbers_cm-1": "84 113 125 225 313 334 368 376 444 486 577 598 624 730 756 769 771 807 858 868 878 908 952 964 994 1031 1130 1176 1191 1269 1288 1314 1352 1408 1456 3003 3026 3037 3075 3085 3091 3099", "poses_and_their_eV_above_it_on_the_structures_mesh": [["C to 1 Rh (×7)", 0.0], ["C to 1 Rh (×7)", 0.15]], "structure_Å": "C1 0.00 0.00 2.26; H2 0.18 -1.02 2.62; H3 -1.01 0.37 2.44; C4 1.10 0.91 2.23; H5 2.09 0.55 2.52; C6 0.93 2.34 2.12; C7 -0.37 3.04 2.08; H8 -1.23 2.63 2.63; C9 -0.06 4.49 2.18; H10 -0.77 5.21 2.58; C11 1.36 4.66 2.21; H12 1.87 5.53 2.62; C13 1.99 3.33 2.17; H14 2.99 3.13 2.58; Rh(s) 0.60 0.32 0.20; Rh(s) 1.97 2.73 0.09; Rh(s) -0.79 2.73 0.04; Rh(s) 0.60 5.07 0.18"}, "run_times": ["a search for a fragment's poses with the learned potential PET-MAD (78 atoms): 491 s on 16 vCPUs (AMD EPYC).", "relaxations with a learned potential, and not DFT (78 atoms): 18 s on one shared H100.", "rev-vdW-DF2 relaxation of a slab, 3 runs (64 to 78 atoms): 27 to 285 s each on 16 vCPUs (AMD EPYC, Intel Xeon).", "rev-vdW-DF2 single point on a slab, with a search for lower electronic states, 3 runs (64 to 78 atoms): 21 to 312 s each on 16 vCPUs (AMD EPYC).", "r²SCAN+rVV10 single point on a slab, with a search for lower electronic states, 2 runs (64 to 78 atoms): 103 to 107 s each on 16 vCPUs (AMD EPYC).", "optB88-vdW single point on a slab, with a search for lower electronic states, 2 runs (64 to 78 atoms): 43 to 61 s each on 16 vCPUs (AMD EPYC).", "RPBE single point on a slab, with a search for lower electronic states, 2 runs (64 to 78 atoms): 26 to 28 s each on 16 vCPUs (AMD EPYC).", "rev-vdW-DF2 force constants of an adsorbate by finite differences in the DFT code, 3 runs (78 atoms): 395 to 897 s each on 16 vCPUs (AMD EPYC, Intel Xeon)."]}